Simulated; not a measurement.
{"formula": "ScMgPd", "space_group": "Cmcm", "property": "optical response and colour of a metal", "method": {"name": "r²SCAN", "program": "dft", "known_error": "In our tests on 21 metals, its reflectance near 633 nm missed the measured one by 4 percentage points in the median, but by 19 to 28 in copper, TiN and AuAl₂, and in an earlier test by 38 in VN."}, "notes": ["The spectrum is that of independent particles, without local fields or spin–orbit coupling. The free electrons' damping isn't calculated, but taken as 0.1 eV. The transitions between bands are smeared by 0.1 eV, and their lifetimes, which would smooth peaks and dips, are left out.", "A reflectance is a flat surface's at normal incidence, and the colour is that of its mirror reflection in daylight. They and ε are means over polarisations. The film is free-standing and has that mean ε, and the sunlight is AM1.5G. The sphere is far smaller than the wavelength, and a value for a range is a mean over photon energy.", "The lowest plasmon is taken as the first energy at which ε₁ rises through zero with an ε₂ under 2, or under 5 if that zero is sharp. The strongest peak of energy loss can lie far higher. Over 8 eV ε₁ often grazes zero, so the plasmon can be many eV wide, and another zero could have counted. Its energy hasn't been tested against measurement."], "structure": {"cell": {"a": 4.393, "b": 9.184, "c": 5.641}, "sites": [["Sc", "4c", 0, 0.2999, 0.25], ["Mg", "4a", 0, 0, 0], ["Pd", "4c", 0, 0.6085, 0.25]], "relaxed_in": "r²SCAN", "starting_structure": "a guess, made by putting other elements into another crystal's structure, and relaxing or resizing it with learned potentials"}, "values": {"unscreened_plasma_energy_of_free_electrons_eV": 4.54, "least_unscreened_plasma_energy_over_polarisations_eV": 4.06, "polarisation_of_plasmon_and_onset": "along a", "lowest_plasmon_eV": 11.99, "interband_onset_eV": null, "reflectance_percent": {"450 nm": 43, "550 nm": 49, "633 nm": 53, "650 nm": 55}, "permittivity_at_633_nm": {"ε1": -4.2, "ε2": 11}, "interband_ε2": {"0.5 eV": 63, "0.75 eV": 42, "1 eV": 27, "1.25 eV": 24, "1.5 eV": 15, "2 eV": 11, "3 eV": 8.0, "5 eV": 6.8}, "plasmonic_quality_−ε1/ε2_at_633_nm": 0.37, "colour_CIELAB": {"L*": 76, "a*": 0, "b*": 6, "C*": 6}, "sunlight_absorbed_by_an_opaque_piece_percent": 39, "daylight_through_a_10_nm_film_percent": 38, "width_of_hyperbolic_range_eV": 0.0, "absorption_of_a_small_sphere_in_water_um2_per_um3": {"400 to 700 nm": 26, "700 to 1350 nm": 6.5}, "mean_interband_ε2_from_800_to_2500_nm": 32}, "ground_state": {"method": "r²SCAN", "program": "dft", "energy_above_hull_meV_per_atom": 2, "magnetic_order": "none"}, "notes_on_the_results": {"notes": ["The free electrons' plasma energy is 4.54 eV (5.3 along a, 4.1 along b and 4.2 along c). The plasmon is given for light polarised along a, where the crystal conducts best. That polarisation's ε₁ first rises through zero at 2.27 eV, but with an ε₂ of 9.1 that is too damped to count as a plasmon. The lowest zero that is sharp, or has little loss, is the plasmon at 11.99 eV.", "For light polarised along a, the ε₂ of the transitions between bands is already over 1 at 0.3 eV, the lowest energy that is looked at, so no onset is given. A clear window, in which it stays under 1 just above the plasmon, is looked for only where the plasmon lies under 5 eV.", "At 633 nm, depending on the polarisation, it reflects 50% along a, 51% along b and 58% along c, a contrast of 8 points.", "The absorption of a small sphere of it in water has no strong, clear peak between 0.5 and 5 eV, but rises to 71 μm² per μm³ by 5 eV. The sphere's plasmon needs ε₁ near −3.5 and a small ε₂.", "From 3.49 eV to 4.15 eV, ε₁ is negative for one polarisation and positive for another, and that is the widest of several such stretches. But to count as hyperbolic it has to be larger in size than ε₂ in both, and no such range is 0.05 eV wide. Within that stretch it comes nearest at 3.71 eV, where ε is 0.44 + 8.8i along a, −1.9 + 10i along b and 1.7 + 9.5i along c."]}, "run_times": {"this_property": ["r²SCAN single point with independent-particle optics (6 atoms, 560 k-points, 280-point k-mesh for the optics, 94 bands, k·p interpolation between the k-points): 44 s on 4 vCPUs (AMD EPYC)."]}}